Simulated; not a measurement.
{"formula": "CeSi3N5", "space_group": "P2_12_12_1", "property": "effective masses", "method": {"name": "r²SCAN without spin–orbit coupling or phonons, as the bare bands' conductivity masses, averaged over each edge's carriers at 300 K", "program": "The DFT code and BoltzTraP2 26.3.1"}, "notes": ["A carrier's mass is the harmonic mean over directions.", "The distance to the next band is the least at one k-point, among the states within 0.1 eV of the edge.", "A density-of-states mass is that of one band with both spins which would hold as many carriers.", "The moments are held in their order, which a real crystal may have lost at 300 K. Another order, even of nearly the same energy, can halve or double a heavy mass.", "Values are capped at 50 mₑ. A heavier mass is only rough, and the interpolation's noise can make it far too light.", "Coordinates of k are in the reciprocal axes of the conventional cell.", "The remaining notes are on the crystal's structure and ground state.", "r²SCAN leaves the 4f electron of trivalent Ce at the Fermi level, which can make an insulator a metal. A partly filled 4f shell has several states in r²SCAN, and a calculation can end in one that is up to 0.1 eV per atom above the lowest.", "r²SCAN can choose the wrong magnetic order, or give one to a crystal that really has none."], "caution": "Some of these results are doubtful; see the notes after them.", "structure": {"cell": {"a": 4.794, "b": 7.836, "c": 11.252}, "sites": [["Ce", "4a", 0.0005, 0.059, 0.1698], ["Si", "4a", 0.0128, 0.1621, 0.8395], ["Si", "4a", 0.018, 0.2933, 0.5832], ["Si", "4a", 0.0213, 0.4674, 0.0412], ["N", "4a", 0.044, 0.342, 0.921], ["N", "4a", 0.1644, 0.2065, 0.7057], ["N", "4a", 0.1699, 0.3902, 0.1678], ["N", "4a", 0.1825, 0.9819, 0.9073], ["N", "4a", 0.2009, 0.6504, 0.9905]], "relaxed_in": "r²SCAN", "starting_structure": "a calculated one from the Materials Project"}, "values": {"electron_mass_mₑ": "over 50", "electron_masses_by_direction_mₑ": {"along b": "over 50", "along a": "over 50", "along c": "over 50"}, "electron_density_of_states_mass_mₑ": 33, "effective_density_of_conduction_states_at_300_K_per_cm3": 4.8e+21, "conduction_bottom_at": "Γ", "distance_to_the_next_conduction_band_of_its_spin_eV": 0.0, "distance_to_the_conduction_bottom_of_the_other_spin_eV": 0.77, "hole_mass_mₑ": "over 50", "hole_masses_by_direction_mₑ": {"along b": "over 50", "along a": "over 50", "along c": "over 50"}, "hole_density_of_states_mass_mₑ": 29, "effective_density_of_valence_states_at_300_K_per_cm3": 3.8e+21, "valence_top_at": "near k = (0.39, 0, 0)", "distance_to_the_next_valence_band_of_its_spin_eV": 0.0, "distance_to_the_valence_top_of_the_other_spin_eV": 1.77}, "ground_state": {"method": "r²SCAN", "program": "dft", "energy_above_hull_meV_per_atom": 0, "magnetic_order": "ferromagnetic", "kind_of_order_is_decided_in_this_method": false}, "notes_on_the_results": {"notes": ["The conduction band comes within 0.02 eV of its bottom at a point near k = (0.39, 0, 0) too.", "Electrons, whose edge lies at Γ: 110 mₑ along b, 130 along a and 180 along c, with a harmonic mean of 130. Their band comes within 0.02 eV of that edge at a point near k = (0.39, 0, 0), where the gap counts as direct. Their density-of-states mass, that of one band with both spins which would hold as many carriers as all their valleys do, is 33.3 mₑ. At the edge's own wavevector, the next band of its spin lies 0.01 eV higher. Among the states within 0.1 eV of the edge, that vertical distance falls to zero. The other spin's edge lies about 0.77 eV higher.", "Holes, whose edge lies at a point near k = (0.39, 0, 0): 130 mₑ along b, 200 along a and 1300 along c, with a harmonic mean of 220. Their density-of-states mass, that of one band with both spins which would hold as many carriers as all their valleys do, is 28.6 mₑ. Two bands of one spin meet at the edge. The other spin's edge lies about 1.77 eV lower.", "HSE06 puts the conduction bottom near k = (0.3, 0, 0), so the electrons' masses may differ from these.", "HSE06 puts the valence top near k = (0.3, 0, 0), so the holes' masses may differ from these.", "The gap of these bands, 1.00 eV, is well under HSE06's, 4.28, so their edges may be other states than the real ones, or have other shapes.", "The conduction band may be cerium's 4f, which r²SCAN misplaces.", "The interpolation failed our checks on a uniform k-mesh of 126 points, so these masses are from one of 360, with any finer points near the band edges.", "The remaining notes are on the crystal's structure and ground state.", "The magnetic order is undecided, since the lowest states are too close to rank with confidence.", "Beside the open 4f shell of trivalent Ce, the gap in r²SCAN usually opens at the 4f levels, and one of this size was typically a third of HSE06's in our tests."], "on_the_method": {"known_error": "We have no test on magnets or on bands as narrow as its electrons' and holes', whose masses depend strongly on the functional, and whose real carriers often hop as small polarons."}}, "run_times": {"this_property": ["r²SCAN single point with band energies, 10 runs (36 atoms, 96 k-points, spin-polarised): from 4.1 min (bands at 2 k-points) to 7.8 min (bands at 320 k-points) on 16 vCPUs (AMD EPYC), summing to 58 min.", "BoltzTraP2, band interpolation and Boltzmann transport, 2 runs (36 atoms, 16 bands): 4 s (146 irreducible k-points) and 5 s (36 irreducible k-points) on 4 vCPUs (AMD EPYC).", "Together these used 15 vCPU-hours."]}}